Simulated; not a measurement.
{"material": "amorphous Al₅₉Nb₄₁ oxide", "family": "amorphous high-κ oxides", "design": {"base": "Al", "second": "Nb", "second_percent": 41, "third": null, "third_percent": 0, "fourth": null, "fourth_percent": 0, "nitrogen": 0}, "nominal_atomic_percent": {"Al": 20.27, "Nb": 14.09, "O": 65.64}, "method": "One cell of this glass, which learned potentials quenched from the melt and DFT then relaxed. One cell's values scatter about the glass's. Springs kept the hot anions from pairing. So fast a quench leaves more disorder than a real glass has, and the composition may really crystallise or unmix. VASP then calculated the cells in r²SCAN+rVV10 at one k-point, without spin. A cell counts as relaxed if no force is over 0.15 eV/Å. A learned potential proposes how the ions follow a strain or a field, and directions in which it slides are pinned. That can leave one cell's modulus a fifth too high. The moduli are Voigt's averages, an upper bound. Neighbours are counted within 1.32 times the cation's usual distance to its three nearest anions, and their means are over the cations. The mean bond length averages each kind of bond's median. The formation energy is from the elements' crystals and molecules, whose runs had their own cutoff and k-meshes, with no correction. The electrons' responses are plain r²SCAN's. The spectrum is of independent electrons on a finer mesh, with the empty bands raised by HSE06's shift. Tauc's line is fitted where α is 30,000 to 200,000 per cm, and no gap is given where it ends well below the cells' lowest transitions. The index is at 633 nm, from ε∞ in a finite field, with that spectrum's dispersion.", "check_against_measurements": {"summary": "Against measurements on dense films and bulk glasses of oxides and oxynitrides, this method's mean error, and its root-mean-square error in a change, were: density 1% low and 5% (45 cases); Young's modulus 18% low and 21% (29 cases); index 1% high and 3% (34 cases); dielectric constant κ 3% low and 37% (76 cases); Tauc gap 13% low and 23% (31 cases, and 1 with no value). Over amorphous materials of all sorts, they were 1% high and 2% for 50 bond lengths, and 1% high and 13% for 53 coordination numbers. No formation energy or thermal conductivity was compared.", "properties": {"density": {"bar": "met", "least_change_taken_as_resolved": "12%"}, "Young's modulus": {"bar": "missed, with an error in a change of 21% (23% among films), against a bar of 11% and 64% for predicting no change", "least_change_taken_as_resolved": "26%"}, "refractive index": {"bar": "missed, with an error in a change of 4.1% among films, against a bar of 3.5% and 19% for predicting no change", "least_change_taken_as_resolved": "7%"}, "dielectric constant κ": {"bar": "missed, with an error in a change of 37% (45% among films), against a bar of 15% and 90% for predicting no change", "least_change_taken_as_resolved": "57%"}, "Tauc gap": {"bar": "missed, with an error in a change of 23%, against a bar of 9% and 39% for predicting no change", "least_change_taken_as_resolved": "26%"}, "mean bond length": {"bar": "missed, with an error in a change of 2.7% among films, against a bar of 2% and 22% for predicting no change", "least_change_taken_as_resolved": "4%"}, "mean coordination number": {"bar": "missed, with an error in a change of 13% (15% among films), against a bar of 10% and 69% for predicting no change", "least_change_taken_as_resolved": "17%"}}}, "atoms_in_the_cell": {"Al": 20, "Nb": 14, "O": 65}, "density_g_per_cm3": 4.157, "youngs_modulus_gpa": 129.684, "mean_coordination": 5.206, "mean_bond_length_angstrom": 1.896, "formation_energy_ev_per_atom": -3.038, "bulk_modulus_gpa": 108.677, "shear_modulus_gpa": 49.836, "failures": [], "structure_from_the_learned_potential": {"cubic_cell_side_angstrom": 10.648, "positions_angstrom": {"Al": [[1.115, 3.49, 5.319], [2.169, 0.783, 5.069], [3.774, 10.442, 10.526], [9.104, 7.607, 3.0], [5.923, 3.81, 7.312], [2.197, 4.528, 8.229], [2.075, 9.663, 2.975], [4.992, 6.541, 7.615], [2.338, 1.751, 7.842], [3.358, 7.943, 0.89], [0.31, 0.997, 1.215], [4.903, 0.865, 3.722], [0.538, 8.526, 5.267], [2.774, 2.162, 2.38], [10.113, 5.722, 8.035], [3.527, 2.703, 10.552], [5.065, 0.867, 6.503], [6.079, 1.652, 9.441], [2.36, 6.997, 7.057], [6.314, 9.333, 8.938]], "Nb": [[1.825, 6.349, 3.652], [6.01, 6.199, 10.291], [6.136, 3.397, 1.734], [5.491, 8.533, 5.443], [1.009, 4.296, 0.995], [9.378, 1.98, 5.576], [8.16, 0.554, 3.104], [1.34, 9.847, 8.857], [7.813, 5.714, 5.617], [8.415, 9.773, 6.698], [9.326, 2.938, 9.944], [6.372, 8.822, 1.828], [9.121, 8.115, 10.208], [4.45, 3.828, 4.429]], "O": [[3.384, 5.874, 7.991], [1.777, 7.241, 5.388], [9.106, 0.041, 4.706], [9.327, 0.616, 1.749], [6.035, 10.092, 7.223], [1.81, 3.292, 6.938], [7.437, 2.247, 1.886], [0.006, 7.778, 3.771], [10.051, 8.985, 6.504], [6.401, 7.06, 1.48], [9.5, 4.134, 8.577], [8.048, 9.079, 2.887], [5.807, 5.111, 8.542], [5.506, 7.747, 8.86], [0.082, 1.748, 10.23], [4.568, 9.3, 1.183], [0.646, 1.719, 5.044], [10.407, 9.585, 9.862], [1.072, 5.733, 7.42], [1.275, 4.606, 9.875], [10.164, 6.945, 9.283], [4.222, 6.536, 0.281], [3.079, 0.576, 3.427], [9.715, 3.97, 0.823], [5.639, 2.128, 7.79], [5.42, 0.052, 9.724], [2.687, 2.962, 4.236], [9.992, 3.686, 5.851], [2.627, 8.024, 2.535], [7.689, 6.824, 9.841], [6.231, 6.57, 6.213], [2.644, 9.004, 10.302], [5.967, 4.407, 3.39], [4.636, 4.296, 6.185], [3.193, 1.219, 0.807], [7.233, 9.199, 0.173], [4.855, 10.28, 5.057], [9.417, 7.545, 1.267], [3.057, 3.047, 8.938], [6.251, 0.144, 2.816], [5.307, 2.016, 5.06], [9.034, 6.332, 6.786], [1.715, 8.507, 7.688], [7.759, 2.0, 9.704], [0.878, 0.641, 7.732], [3.244, 1.033, 6.462], [7.449, 8.712, 5.51], [5.272, 2.671, 10.641], [6.761, 4.666, 0.515], [8.54, 1.066, 7.013], [2.893, 0.449, 9.057], [8.073, 9.135, 8.449], [1.2, 5.93, 1.788], [8.24, 2.255, 4.157], [4.618, 2.408, 2.692], [1.561, 9.811, 4.696], [4.089, 7.732, 6.495], [0.995, 2.437, 2.028], [8.312, 6.28, 3.912], [2.92, 3.72, 1.217], [7.329, 4.009, 6.256], [1.147, 10.269, 1.717], [5.442, 8.128, 3.708], [0.92, 4.86, 4.191], [3.476, 5.512, 3.891]]}}, "structure_relaxed_by_dft": {"cubic_cell_side_angstrom": 10.478, "positions_angstrom": {"Al": [[0.971, 3.595, 5.066], [1.969, 0.992, 4.927], [3.615, 10.056, 10.355], [9.149, 7.601, 3.004], [6.012, 3.527, 7.187], [1.945, 4.419, 8.21], [1.92, 9.497, 3.022], [5.008, 6.078, 7.373], [2.052, 1.655, 7.729], [3.14, 7.396, 0.858], [0.224, 0.845, 0.922], [4.75, 0.739, 3.661], [0.788, 8.366, 5.496], [2.718, 2.033, 2.282], [9.753, 6.143, 8.323], [3.368, 2.644, 10.384], [4.799, 0.725, 6.423], [5.914, 1.568, 9.319], [2.346, 6.79, 7.097], [6.225, 9.126, 8.819]], "Nb": [[1.931, 6.349, 3.524], [6.258, 6.107, 10.03], [6.02, 3.38, 1.583], [5.457, 8.285, 5.46], [0.985, 4.285, 1.24], [8.9, 2.264, 5.418], [7.904, 0.567, 2.975], [1.131, 9.489, 8.696], [8.065, 5.509, 5.528], [8.292, 9.778, 6.565], [8.894, 3.254, 10.004], [6.158, 8.426, 1.979], [8.975, 8.405, 10.231], [4.421, 3.71, 4.354]], "O": [[3.352, 5.57, 7.918], [1.746, 6.791, 5.4], [8.725, 0.25, 4.676], [9.158, 0.545, 1.731], [5.759, 9.769, 7.1], [1.524, 3.333, 6.791], [7.163, 2.051, 1.62], [0.242, 7.763, 3.785], [9.859, 8.949, 6.359], [6.665, 6.755, 1.424], [9.252, 4.42, 8.657], [7.918, 8.913, 2.845], [5.959, 4.86, 8.392], [5.682, 7.411, 8.608], [10.266, 2.034, 10.086], [4.498, 8.84, 1.075], [0.357, 1.87, 4.953], [10.207, 9.935, 10.054], [0.933, 5.831, 7.73], [1.224, 4.482, 9.938], [10.297, 7.772, 8.944], [4.483, 6.246, 0.236], [2.958, 0.559, 3.361], [9.572, 4.166, 1.151], [5.43, 1.942, 7.665], [5.262, 10.443, 9.599], [2.575, 2.855, 4.245], [9.702, 4.084, 5.375], [2.75, 7.964, 2.676], [8.155, 6.676, 9.509], [6.326, 6.266, 6.036], [2.522, 8.551, 10.072], [5.884, 4.345, 3.253], [4.748, 4.197, 6.113], [3.202, 1.099, 0.748], [7.085, 8.909, 0.114], [4.643, 9.933, 4.95], [9.528, 7.577, 1.285], [2.762, 2.875, 8.811], [6.029, 10.475, 2.699], [5.198, 1.849, 5.014], [8.984, 6.442, 6.739], [1.727, 8.458, 7.182], [7.545, 2.101, 9.395], [0.639, 0.518, 7.697], [3.018, 1.032, 6.369], [7.338, 8.591, 5.45], [5.105, 2.736, 10.387], [7.036, 4.432, 0.33], [8.303, 1.24, 6.889], [2.661, 0.225, 8.915], [7.973, 9.265, 8.358], [1.847, 6.106, 1.483], [7.923, 2.371, 3.858], [4.573, 2.319, 2.681], [1.474, 9.77, 4.722], [4.095, 7.389, 6.437], [0.971, 2.289, 1.878], [8.396, 6.255, 3.877], [2.94, 3.615, 1.309], [7.437, 3.665, 6.163], [1.146, 10.07, 1.664], [5.415, 7.794, 3.645], [0.931, 4.721, 3.479], [3.485, 5.374, 3.946]]}}, "run_times": ["melt and quench on the learned potential PET-MAD-S 1.6 (with VASP's single points, to correct its pressure), 6 runs (99 atoms): 4,131 to 8,561 s each on 4 vCPUs (AMD EPYC, Intel Xeon).", "r²SCAN+rVV10 relaxation in VASP, 6 runs (99 atoms): 363 to 1,526 s each on 16 vCPUs (AMD EPYC).", "r²SCAN response to a field in VASP, 4 runs (99 atoms): 1,070 to 2,387 s each on 16 vCPUs (AMD EPYC, Intel Xeon).", "r²SCAN+rVV10 force constants in VASP, 4 runs (99 atoms): 497 to 688 s each on 16 vCPUs (AMD EPYC).", "r²SCAN+rVV10 elastic constants in VASP, 6 runs (99 atoms): 537 to 1,365 s each on 16 vCPUs (AMD EPYC, Intel Xeon).", "HSE06 levels in VASP, 4 runs (99 atoms): 109 to 244 s each on 16 vCPUs (AMD EPYC, Intel Xeon).", "r²SCAN optical spectrum in VASP, 4 runs (99 atoms): 802 to 1,163 s each on 16 vCPUs (AMD EPYC, Intel Xeon)."]}